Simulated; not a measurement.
{"material": "CuSn with Ag on 1 of 10 Cu sites", "family": "alloyed compounds of solder joints and wire bonds", "design": {"compound": "CuSn", "pad_additive": "Ag", "pad_percent": 10, "solder_additive": "none", "solder_percent": 40}, "formula": "Cu9AgSn10", "started_from": "a structure of the plain compound from a list of calculated crystals, which a learned potential may have relaxed", "space_group_of_that_start": "P6_3/mmc", "method": "r²SCAN, at 0 K, with the cell and atoms relaxed and without spin–orbit coupling", "check_against_measurements": {"summary": "For plain compounds the change of volume passed its check against diffraction, where differences between two missed by 1.6 percentage points (root mean square, 106 crystals), or 2.1 for those of Fe and Co (19). So did an additive's effect on it in alloys without Fe or Co, missing by 0.8 in 10 series. The heat was compared with calorimetry on 52 crystals, and on 11 additions, whose effects it missed by 3.7 kJ for each mole of atoms, against a bar of 2.5, and the energy above rivals is unchecked.", "properties": {"change of volume": {"bar": "missed, with an error in an additive's effect of 1.01 percentage points in alloys with Fe or Co, the only ones that missed, against a bar of 1 and 1.7 for predicting no change", "least_change_taken_as_resolved": "2.2 percentage points"}, "heat of reaction": {"bar": "missed, with an error in a change of 11 kJ for each mole of atoms, against a bar of 8 and 27 for predicting no change", "least_change_taken_as_resolved": "11.1 kJ/mol of atoms"}}}, "warnings": "The compound is in the lowest of the ordered structures that were tried, which isn't always the one that is known, and it may form only when hot or under pressure. Most measured compounds of Cu, Ni, Fe and Co give out more heat than is calculated, so a positive heat needn't mean that one doesn't form. The rivals are the elements and a list of binary compounds, calculated in the same way, with no solid solutions or ternary compounds. Phonons aren't tested.", "volume_change_on_forming_from_the_solid_elements_percent": -3.79, "heat_of_formation_kJ_per_mole_of_atoms": -3.32, "energy_above_its_rivals_kJ_per_mole_of_atoms": 1.27, "rivals_lowest_mixture_by_shares_of_the_atoms": {"Sn": 0.033, "Ag3Sn": 0.067, "CuSn": 0.9}, "largest_move_of_an_atom_on_relaxing_angstrom": 0.1, "largest_strain_of_the_cells_shape_percent": 0.3, "passes_the_test_of_stability": true, "test_of_stability": "On relaxing, no atom moves by over 0.6 Å and the cell's shape strains by at most 12%. The crystal also lies at most 5 kJ for each mole of atoms above its rivals, or, if the compound without additives already lies above its own rivals, at most 5 kJ more than that.", "volume_cubic_angstrom_per_atom": 19.044, "density_g_per_cm3": 8.139, "structure_before_relaxing": {"cell_angstrom": [[6.5684, 0.0, 0.0], [0.0, 7.2293, 0.0], [-0.0622, -3.6146, 8.057]], "symbols": ["Ag", "Cu", "Sn", "Sn", "Cu", "Cu", "Sn", "Sn", "Cu", "Cu", "Sn", "Sn", "Cu", "Cu", "Sn", "Sn", "Cu", "Cu", "Sn", "Sn"], "fractional_positions": [[0.0, 0.0, 0.5], [0.3, 0.1, 0.7], [0.35, 0.11667, 0.4], [0.65, 0.88333, 0.6], [0.2, 0.4, 0.3], [0.5, 0.5, 0.5], [0.55, 0.51667, 0.2], [0.85, 0.28333, 0.4], [0.4, 0.8, 0.1], [0.7, 0.9, 0.3], [0.75, 0.91667, 0.0], [0.05, 0.68333, 0.2], [0.8, 0.6, 0.7], [0.1, 0.7, 0.9], [0.15, 0.71667, 0.6], [0.45, 0.48333, 0.8], [0.6, 0.2, 0.9], [0.9, 0.3, 0.1], [0.95, 0.31667, 0.8], [0.25, 0.08333, 0.0]]}, "structure_after_relaxing": {"cell_angstrom": [[6.5615, 0.0048, 0.0152], [0.0052, 7.222, 0.0008], [-0.0461, -3.6101, 8.037]], "symbols": ["Ag", "Cu", "Sn", "Sn", "Cu", "Cu", "Sn", "Sn", "Cu", "Cu", "Sn", "Sn", "Cu", "Cu", "Sn", "Sn", "Cu", "Cu", "Sn", "Sn"], "fractional_positions": [[0.0, -0.0, 0.5], [0.30399, 0.10739, 0.70782], [0.36444, 0.12089, 0.39902], [0.63556, 0.87911, 0.60098], [0.19818, 0.4, 0.30065], [0.5, 0.5, 0.5], [0.54678, 0.51572, 0.19925], [0.8426, 0.28979, 0.39498], [0.39895, 0.80003, 0.09905], [0.69601, 0.89261, 0.29218], [0.74951, 0.91611, -0.00241], [0.049, 0.67148, 0.18836], [0.80182, 0.6, 0.69935], [0.10186, 0.70341, 0.90043], [0.1574, 0.71021, 0.60502], [0.45322, 0.48428, 0.80076], [0.60105, 0.19997, 0.90095], [0.89814, 0.29659, 0.09958], [0.951, 0.32852, 0.81164], [0.25049, 0.08389, 0.00241]]}, "additives_sites": "One ordered arrangement, the lowest that the learned potential PET-MAD found on relaxing candidates. It also gave the starting volume.", "unused_percentage": "Where the design's additive is \"none\", nothing is added, and the percentage beside it has no effect.", "run_times": ["search of arrangements with the learned potential PET-MAD, 2 runs (20 atoms): 13 to 22 s each on 16 vCPUs (AMD EPYC).", "r²SCAN relaxation of the cell, 3 runs (20 atoms): 327 to 617 s each on 16 vCPUs (AMD EPYC, Intel Xeon).", "r²SCAN bands in the DFT code (20 atoms): 98 s on 16 vCPUs (AMD EPYC)."]}